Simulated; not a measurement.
{"formula": "ScHf4N5", "space_group": "R-3m", "property": "band gap", "method": {"name": "HSE06, without phonons or spin–orbit coupling", "program": "dft", "known_error": "In our tests HSE06 closed several narrow gaps, of up to 0.3 eV, and an optical one of 0.75 eV. A zero can also be false where the real crystal has a lower symmetry."}, "notes": ["The calculation keeps the crystal's symmetry, so it could miss a gap that needs orbitals or charges to order, or atoms to pair.", "The remaining notes are on the crystal's structure and ground state.", "Another structure of this formula, one from Alexandria in space group I4/m, lies 11 meV per atom below the crystal."], "values": {"band_gap_eV": 0.0}, "structure": {"cell": {"a": 3.196, "c": 39.115}, "sites": [["Sc", "3a", 0, 0, 0], ["Hf", "6c", 0, 0, 0.2002], ["Hf", "6c", 0, 0, 0.3997], ["N", "3b", 0, 0, 0.5], ["N", "6c", 0, 0, 0.0998], ["N", "6c", 0, 0, 0.2995]], "relaxed_in": "r²SCAN", "starting_structure": "a calculated one, made by putting other elements into a structure from the Materials Project or the Crystallography Open Database and relaxing it with the learned potential PET-OMat"}, "ground_state": {"method": "r²SCAN", "program": "dft", "energy_above_hull_meV_per_atom": 22, "band_gap_eV": 0.0, "band_gap_with_spin_orbit_eV": 0.0, "magnetic_order": "none"}, "run_times": {"this_property": ["HSE06 single point with band energies (10 atoms, 169 k-points, bands at 9 k-points): 3.9 min on 16 vCPUs (AMD EPYC)."]}}